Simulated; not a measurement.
{"formula": "LiTiSi2O6", "space_group": "C2/c", "property": "relaxed structure and formation energy", "method": {"name": "r²SCAN+U (U = 1.4 eV on Ti)", "program": "dft", "known_error": "On oxides and halides with a U in our tests, it missed measured formation enthalpies by 0.03 eV per atom and volumes by 1% on average. Its competing phases and elements may have used any of our builds. Put on one zero, their energies agreed within 0.13 meV per atom in nine of ten, but about one magnetic run in fifty ended in another state."}, "notes": ["A learned potential took the relaxation's first steps, and DFT finished it. No distortion of lower symmetry was looked for, except any that an order of spins or orbitals brings, so the crystal may be unstable against one.", "The hull is built from a list of measured and predicted phases of these elements, in the same method. Most of those were relaxed by a learned potential and then loosely by DFT, which in a few left the potential's cell as it was.", "The energies of the metals with a U, and of O₂, F₂ and Cl₂, each have a shift that is fitted to measured formation enthalpies.", "A label such as O1 counts that element's sites, in the structure's order.", "The measured crystal that matches it was made under high pressure, and may be only metastable at normal pressure.", "The formation energy is relative to bcc Li, Ti's fitted energy, diamond Si and O₂'s fitted energy.", "In our tests on six oxides and oxyhalides of Ti or V with one d electron, the gap in r²SCAN with a U was 0.1 to 0.7 eV too narrow in three, but about 0.8 too wide in the three whose measured gaps are only 0.1 to 0.2 eV.", "r²SCAN+U can choose the wrong magnetic order, or give one to a crystal that really has none.", "A U can give moments to a compound with one d electron that really has none, as it does the metal SrVO₃, and VO₂, whose ions really pair."], "caution": "Some of these results are doubtful; see the notes after them.", "structure": {"cell": {"a": 9.617, "b": 8.88, "c": 5.335, "beta": 109.93}, "sites": [["Li", "4e", 0, 0.2503, 0.25], ["Ti", "4e", 0, 0.5987, 0.25], ["Si", "8f", 0.1992, 0.088, 0.7266], ["O", "8f", 0.1193, 0.4159, 0.1586], ["O", "8f", 0.1255, 0.2513, 0.6559], ["O", "8f", 0.1433, -0.0079, 0.4498]], "relaxed_in": "r²SCAN+U (U = 1.4 eV on Ti)", "before_relaxation": {"source": "a calculated one from the Materials Project", "space_group": "C2/c", "cell": {"a": 9.986, "b": 8.675, "c": 5.32, "beta": 109.76}, "sites": [["Li", "4e", 0, 0.2291, 0.25], ["Ti", "4e", 0, 0.588, 0.25], ["Si", "8f", 0.2031, 0.0929, 0.7216], ["O", "8f", 0.1214, 0.4064, 0.1637], ["O", "8f", 0.1268, 0.2595, 0.6732], ["O", "8f", 0.1466, 0.0127, 0.4229]]}}, "values": {"formation_energy_eV_per_atom": -3.061, "energy_above_hull_meV_per_atom": 0, "band_gap_eV": 1.82, "gap_is_direct": false, "least_direct_gap_eV": 1.85, "density_g_per_cm3": 3.21, "volume_Å3_per_atom": 10.71, "magnetic_order": "ferromagnetic", "kind_of_order_is_decided_in_this_method": false, "net_moment_μB_per_formula_unit": 1.0, "dimensions_of_bonding": 3, "is_polar": false, "nearest_neighbours_Å": {"Si–O": 1.6, "Ti–O": 1.97, "Li–O": 2.02}, "neighbours": {"Li": "6 O (2 at 2.02, 2 at 2.09 and 2 at 2.70 Å)", "Ti": "6 O (2 at 1.97, 2 at 2.09 and 2 at 2.14 Å) [TiO₆ octahedron, angles 81 to 98°]", "Si": "4 O (1 at 1.60, 2 at 1.63 and 1 at 1.64 Å) [SiO₄ tetrahedron, angles 106 to 116°]", "O1": "1 Si at 1.64 Å, 1 Li at 2.02 Å and 2 Ti at 2.09 and 2.14 Å", "O2": "1 Si at 1.60 Å, 1 Ti at 1.97 Å and 1 Li at 2.09 Å", "O3": "2 Si at 1.63 Å (143° apart) and 1 Li at 2.70 Å"}, "shortest_distances_of_other_pairs_Å": {"Li–Si": 2.98, "Li–Ti": 2.99, "Si–Si": 3.09, "Ti–Ti": 3.19, "Ti–Si": 3.27}, "lowest_mixture_of_other_formulas": [{"formula": "LiTiSiO4", "space_group": "Cmcm", "share_of_atoms": 0.7, "formation_energy_eV_per_atom": -3.021, "structure_is_from": "the Materials Project"}, {"formula": "SiO2", "space_group": "P3_221", "share_of_atoms": 0.3, "formation_energy_eV_per_atom": -3.12, "structure_is_from": "the Materials Project"}], "energy_above_that_mixture_meV_per_atom": -10}, "measured": ["Measured at an unlisted temperature: a = 9.691 Å, b = 8.744 Å, c = 5.317 Å and β = 109.82° (Kopnin et al., Journal of Alloys and Compounds 354, L16, 2003; COD 1531568). That crystal was made under high pressure. The relaxed volume is 1.1% larger. In the measured cell, the relaxed fractional coordinates put every atom within 0.13 Å of its measured place."], "notes_on_the_results": {"notes": ["Through its 6 O, Li shares edges with 3 Ti and 2 Si, and corners with 4 Si. Through its 6 O, Ti shares edges with 3 Li and 2 Ti, and corners with 6 Si. Through its 4 O, Si shares an edge with 1 Li, and corners with 2 Li, 3 Ti and 2 Si (Si–O–Si 143°).", "Another structure of this formula, one from the Materials Project in space group Pbca, lies 2 meV per atom below the crystal, which counts as a tie, and has nearly the same volume.", "The magnetic order is undecided, since the lowest states are too close to rank with confidence.", "Occupations of the d shells' natural orbitals, out of 1 for each spin, with U = 1.4 eV on Ti: Ti, majority 0.98, 0.22, 0.20, 0.10 × 2 and minority 0.20, 0.19, 0.09 × 2, 0.06.", "The electrons with a U may settle in several states, and this is the lowest that a search found in this cell.", "The band gap is indirect, from a point near k = (0, 0.5, 0) to Γ. Both edges of the gap belong to the majority spin. The least direct gap within one spin lies at Γ. Here k is in the reciprocal axes of the conventional cell."]}, "run_times": {"relaxation_and_ground_state": ["r²SCAN+U single point, 8 runs (20 atoms, spin-polarised): from 11 s to 21 s (both of those: 32 k-points, light settings) on 4 vCPUs (AMD EPYC), summing to 1.9 min.", "r²SCAN+U single point, 12 runs (spin-polarised): from 8 s (40 atoms, 16 k-points, light settings) to 62 s (40 atoms, 120 k-points) on 16 vCPUs (AMD EPYC), summing to 3.7 min.", "r²SCAN+U search for the lowest filling of the orbitals, 2 runs (20 atoms, 12 k-points, spin-polarised, light settings): 10 to 70 s each on 4 vCPUs (AMD EPYC).", "r²SCAN+U relaxation (20 atoms, 48 k-points, spin-polarised, 10 steps): 19 s on 16 vCPUs (AMD EPYC).", "r²SCAN+U single point (20 atoms, 32 k-points, light settings): 7 s on 4 vCPUs (AMD EPYC).", "r²SCAN+U single point with band energies, 2 runs (20 atoms, 240 k-points, spin-polarised): 17 s (bands at 24 k-points) and 26 s (bands at 106 k-points) on 16 vCPUs (AMD EPYC).", "Together these used 90 vCPU-minutes."]}}